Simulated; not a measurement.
{"material": "AuAl with Pb on 6 of 12 Al sites", "family": "alloyed compounds of solder joints and wire bonds", "design": {"compound": "AuAl", "pad_additive": "none", "pad_percent": 40, "solder_additive": "Pb", "solder_percent": 50}, "formula": "Au2AlPb", "started_from": "a structure of the plain compound from a list of calculated crystals, which a learned potential may have relaxed", "space_group_of_that_start": "P2_1/m", "method": "r²SCAN, at 0 K, with the cell and atoms relaxed and without spin–orbit coupling", "check_against_measurements": {"summary": "For plain compounds the change of volume passed its check against diffraction, where differences between two missed by 1.6 percentage points (root mean square, 106 crystals), or 2.1 for those of Fe and Co (19). So did an additive's effect on it in alloys without Fe or Co, missing by 0.8 in 10 series. The heat was compared with calorimetry on 52 crystals, and on 11 additions, whose effects it missed by 3.7 kJ for each mole of atoms, against a bar of 2.5, and the energy above rivals is unchecked.", "properties": {"change of volume": {"bar": "missed, with an error in an additive's effect of 1.01 percentage points in alloys with Fe or Co, the only ones that missed, against a bar of 1 and 1.7 for predicting no change", "least_change_taken_as_resolved": "2.2 percentage points"}, "heat of reaction": {"bar": "missed, with an error in a change of 11 kJ for each mole of atoms, against a bar of 8 and 27 for predicting no change", "least_change_taken_as_resolved": "11.1 kJ/mol of atoms"}}}, "warnings": "The compound is in the lowest of the ordered structures that were tried, which isn't always the one that is known, and it may form only when hot or under pressure. Most measured compounds of Cu, Ni, Fe and Co give out more heat than is calculated, so a positive heat needn't mean that one doesn't form. The rivals are the elements and a list of binary compounds, calculated in the same way, with no solid solutions or ternary compounds. Phonons aren't tested.", "volume_change_on_forming_from_the_solid_elements_percent": 2.72, "heat_of_formation_kJ_per_mole_of_atoms": -21.66, "energy_above_its_rivals_kJ_per_mole_of_atoms": 2.56, "rivals_lowest_mixture_by_shares_of_the_atoms": {"Au2Al": 0.375, "AuAl": 0.25, "AuPb2": 0.375}, "largest_move_of_an_atom_on_relaxing_angstrom": 1.04, "largest_strain_of_the_cells_shape_percent": 12.5, "passes_the_test_of_stability": false, "test_of_stability": "On relaxing, no atom moves by over 0.6 Å and the cell's shape strains by at most 12%. The crystal also lies at most 5 kJ for each mole of atoms above its rivals, or, if the compound without additives already lies above its own rivals, at most 5 kJ more than that.", "volume_cubic_angstrom_per_atom": 21.096, "density_g_per_cm3": 12.361, "structure_before_relaxing": {"cell_angstrom": [[7.6905, 0.0, 0.0], [-1.9153, 7.4511, 0.0], [-2.2487, -4.2179, 8.8401]], "symbols": ["Al", "Al", "Al", "Pb", "Au", "Au", "Au", "Au", "Al", "Al", "Pb", "Al", "Au", "Au", "Au", "Au", "Pb", "Pb", "Pb", "Pb", "Au", "Au", "Au", "Au"], "fractional_positions": [[0.84715, 0.43598, 0.66941], [0.48619, 0.56402, 0.66392], [0.06054, 0.07262, 0.38104], [0.27279, 0.92738, 0.9523], [0.15347, 0.69027, 0.6434], [0.17986, 0.30973, 0.68994], [0.85558, 0.8114, 0.85291], [0.47775, 0.1886, 0.48043], [0.51381, 0.43598, 0.33608], [0.15285, 0.56402, 0.33059], [0.72721, 0.07262, 0.0477], [0.93946, 0.92738, 0.61896], [0.82014, 0.69027, 0.31006], [0.84653, 0.30973, 0.3566], [0.52225, 0.8114, 0.51957], [0.14442, 0.1886, 0.14709], [0.18048, 0.43598, 0.00275], [0.81952, 0.56402, 0.99725], [0.39388, 0.07262, 0.71437], [0.60612, 0.92738, 0.28563], [0.4868, 0.69027, 0.97673], [0.5132, 0.30973, 0.02327], [0.18891, 0.8114, 0.18624], [0.81109, 0.1886, 0.81376]]}, "structure_after_relaxing": {"cell_angstrom": [[7.2478, -0.0192, 0.156], [-1.8136, 7.0687, -0.1876], [-1.9413, -4.2095, 9.9359]], "symbols": ["Al", "Al", "Al", "Pb", "Au", "Au", "Au", "Au", "Al", "Al", "Pb", "Al", "Au", "Au", "Au", "Au", "Pb", "Pb", "Pb", "Pb", "Au", "Au", "Au", "Au"], "fractional_positions": [[0.82044, 0.39489, 0.63092], [0.45741, 0.54857, 0.62744], [0.05966, 0.08056, 0.40225], [0.20874, 0.91397, 0.97679], [0.1361, 0.67492, 0.62325], [0.1542, 0.30405, 0.65553], [0.81876, 0.7632, 0.76255], [0.46492, 0.18154, 0.4802], [0.54259, 0.45143, 0.37256], [0.17956, 0.60511, 0.36908], [0.79126, 0.08603, 0.02321], [0.94034, 0.91944, 0.59775], [0.8458, 0.69595, 0.34447], [0.8639, 0.32508, 0.37675], [0.53508, 0.81846, 0.5198], [0.18124, 0.2368, 0.23745], [0.21612, 0.44231, 0.00064], [0.78388, 0.55769, 0.99936], [0.41531, 0.10155, 0.75029], [0.58469, 0.89845, 0.24971], [0.46685, 0.67846, 0.87794], [0.53315, 0.32154, 0.12206], [0.16037, 0.81419, 0.22249], [0.83963, 0.18581, 0.77751]]}, "additives_sites": "One ordered arrangement, the lowest that the learned potential PET-MAD found on relaxing candidates. It also gave the starting volume.", "unused_percentage": "Where the design's additive is \"none\", nothing is added, and the percentage beside it has no effect.", "run_times": ["search of arrangements with the learned potential PET-MAD (24 atoms): 99 s on 16 vCPUs (Intel Xeon).", "r²SCAN relaxation of the cell (24 atoms): 567 s on 16 vCPUs (AMD EPYC).", "r²SCAN relaxation of the cell (24 atoms): 400 s on 60 vCPUs (AMD EPYC).", "r²SCAN bands in the DFT code (24 atoms): 39 s on 60 vCPUs (AMD EPYC)."]}